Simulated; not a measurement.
{"formula": "C5H16CrN2O4", "space_group": "P-1", "property": "refractive index and optical absorption", "method": {"name": "r²SCAN+rVV10 by independent particles, moved to HSE06's gap, without excitons, local fields, phonons or spin–orbit coupling", "program": "dft", "known_error": "In our tests on three crystals of molecules or rare-gas atoms the refractive index was 6 to 9% too high, partly because their relaxed cells are denser than the measured ones."}, "notes": ["The onsets rest on HSE06's gap, which is too narrow in such crystals, and leave out excitons, which lower a real edge and so take back much of that error, or reverse it. In our two tests, that gap lay 0.3 and 0.4 eV above the measured edge of absorption.", "Coordinates of k are in the reciprocal axes of the conventional cell.", "The remaining notes are on the crystal's structure and ground state.", "In a crystal of molecules, the gap in r²SCAN+rVV10 was typically 35 to 45% narrower than by G₀W₀ in our tests."], "structure": {"cell": {"a": 5.617, "b": 9.031, "c": 9.488, "alpha": 110.02, "beta": 103.26, "gamma": 92.88}, "sites": [["N", "2i", 0.0421, 0.0476, 0.3391], ["N", "2i", 0.1214, 0.4944, 0.8384], ["H", "2i", 0.0093, 0.8519, 1.0027], ["H", "2i", 0.059, 0.0526, 0.661], ["H", "2i", 0.0663, 0.5211, 0.1687], ["H", "2i", 0.1271, 0.1169, 0.4548], ["H", "2i", 0.1174, 0.4026, 0.4888], ["H", "2i", 0.1594, 0.3878, 0.7641], ["H", "2i", 0.1777, 0.0061, 0.2825], ["H", "2i", 0.2172, 0.5116, 0.9519], ["H", "2i", 0.234, 0.3101, 0.0945], ["H", "2i", 0.2398, 0.9501, 0.8475], ["H", "2i", 0.25, 0.822, 0.6614], ["H", "2i", 0.2602, 0.1318, 0.1295], ["H", "2i", 0.2637, 0.49, 0.3833], ["H", "2i", 0.2949, 0.5925, 0.7103], ["H", "2i", 0.3412, 0.7135, 0.9079], ["H", "2i", 0.3568, 0.3168, 0.4125], ["Cr", "2i", 0.4541, 0.7691, 0.2755], ["C", "2i", 0.0055, 0.2736, 0.2397], ["C", "2i", 0.1295, 0.2119, 0.1067], ["C", "2i", 0.1277, 0.8648, 0.7366], ["C", "2i", 0.2039, 0.6347, 0.8038], ["C", "2i", 0.1966, 0.3772, 0.3896], ["O", "2i", 0.2384, 0.2117, 0.6576], ["O", "2i", 0.3256, 0.7996, 0.4162], ["O", "2i", 0.3569, 0.585, 0.1482], ["O", "2i", 0.3823, 0.8973, 0.1918]], "relaxed_in": "r²SCAN+rVV10", "starting_structure": "a measured one from the Crystallography Open Database"}, "values": {"refractive_index_at_long_wavelengths": 1.75, "electronic_permittivity": 3.05, "refractive_index_at_589_nm": 1.78, "refractive_index_at_589_nm_by_polarisation": {"at 43° from a": 1.77, "at 28° from b": 1.79, "at 47° from a": 1.79}, "birefringence_at_long_wavelengths": 0.019, "birefringence_at_589_nm": 0.019, "abbe_number": 28, "onset_of_direct_absorption_at_1_per_μm_eV": 4.73, "onset_above_band_gap_eV": 0.04, "onset_of_direct_absorption_at_10_per_μm_eV": 4.74, "direct_absorption_at_589_nm_per_μm": 0, "efficiency_of_an_ideal_solar_cell_0.5_μm_thick_by_direct_absorption_percent": 0.0}, "ground_state": {"method": "r²SCAN+rVV10", "program": "dft", "energy_above_hull_meV_per_atom": 122, "magnetic_order": "none"}, "notes_on_the_results": {"notes": ["Every transition is moved up by 1.19 eV, which makes the least direct gap 4.73 eV, as in HSE06. The band gap in HSE06 is 4.68 eV, and without phonons nothing is absorbed between the two.", "The transition across r²SCAN+rVV10's least direct gap, at a point near k = (−0.07, 0.07, 0.14), is weak: its Kane energy 2|p|²/m is 0.15 eV, as a mean over polarisations. The first transition at that point whose mean Kane energy is 1 eV or more lies 2.95 eV higher. But absorption is strong just above that gap, so the transition across the least direct gap doesn't describe the edge.", "Up to 12 eV, the mean ε₂, smoothed by 0.1 eV, has 5 peaks, of which the lowest in energy and the most prominent are 4.2 at 4.9 eV, 2.1 at 5.9 eV, 1.9 at 6.7 eV and 3.2 at 8.0 eV.", "The remaining notes are on the crystal's structure and ground state.", "Its volume ends 5% smaller than in the measured structure from which it began. The calculation leaves out thermal and zero-point expansion."]}, "run_times": {"this_property": ["HSE06 single point with band energies (56 atoms, 12 k-points, bands at 6 k-points): 61 s on 16 vCPUs (Intel Xeon).", "r²SCAN+rVV10 single point with independent-particle optics (56 atoms, 45 k-points, 212 bands, k·p interpolation between the k-points): 77 s on 16 vCPUs (Intel Xeon).", "r²SCAN+rVV10 single point with independent-particle optics (56 atoms, 45 k-points, 1 k-point for the optics, 89 empty bands): 45 s on 16 vCPUs (Intel Xeon).", "Together these used 49 vCPU-minutes."]}}